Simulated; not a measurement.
{"formula": "CuAuSeS3", "space_group": "P2_1/m", "property": "relaxed structure and formation energy", "method": {"name": "r²SCAN", "program": "dft", "known_error": "On compounds other than oxides and halides in our tests, it missed measured formation enthalpies by 0.06 eV per atom and volumes by 1.6% on average. Its competing phases and elements may have used any of our builds. Put on one zero, their energies agreed within 0.13 meV per atom in nine of ten, but about one magnetic run in fifty ended in another state."}, "notes": ["A learned potential took the relaxation's first steps, and DFT finished it. No distortion of lower symmetry was looked for, except any that an order of spins or orbitals brings, so the crystal may be unstable against one.", "The values with spin–orbit coupling rest on a further run, with no atom moved. All the others leave it out.", "The hull is built from a list of measured and predicted phases of these elements, in the same method. Most of those were relaxed by a learned potential and then loosely by DFT, which in a few left the potential's cell as it was.", "In our tests the cohesive energies of 22 transition metals missed by 0.4 eV per atom on average, and a compound carries its elements' errors in proportion.", "A label such as S1 counts that element's sites, in the structure's order.", "The formation energy is relative to fcc Cu, fcc Au, trigonal Se and orthorhombic S₈.", "Our list of phases has no other structure of this formula, so none was compared.", "r²SCAN puts Cu's and Ag's filled d levels too high, so such a compound's gap is typically 0.6 to 1.1 eV too narrow, and can close."], "caution": "Some of these results are doubtful; see the notes after them.", "values": {"formation_energy_eV_per_atom": -0.095, "energy_above_hull_meV_per_atom": 47, "cohesive_energy_eV_per_atom": 3.21, "band_gap_eV": 0.52, "gap_is_direct": false, "least_direct_gap_eV": 0.97, "density_g_per_cm3": 5.87, "volume_Å3_per_atom": 20.55, "magnetic_order": "none", "formation_energy_with_spin_orbit_eV_per_atom": -0.1, "band_gap_with_spin_orbit_eV": 0.55, "least_direct_gap_with_spin_orbit_eV": 1.0, "dimensions_of_bonding": 3, "is_polar": false, "nearest_neighbours_Å": {"S–S": 2.1, "Cu–S": 2.28, "Au–S": 2.39, "Cu–Se": 2.44}, "neighbours": {"Cu": "3 S (1 at 2.28 and 2 at 2.31 Å) and 1 Se at 2.44 Å [CuS₃Se, with angles of 100, 105 and 138°]", "Au": "2 S at 2.39 Å and 4 Se (2 at 2.50 and 2 at 3.44 Å) [AuS₂Se₂ square, angles 83 to 97°]", "Se": "1 Cu at 2.44 Å and 4 Au (2 at 2.50 and 2 at 3.44 Å)", "S1": "2 S at 2.10 Å and 1 Cu at 2.28 Å", "S2": "1 S at 2.10 Å, 1 Cu at 2.31 Å and 1 Au at 2.39 Å"}, "shortest_distances_of_other_pairs_Å": {"Au–Au": 3.47, "Cu–Au": 3.62}, "lowest_mixture_of_other_formulas": [{"formula": "AuSe", "space_group": "C2/m", "share_of_atoms": 0.333, "formation_energy_eV_per_atom": -0.132, "structure_is_from": "the Materials Project"}, {"formula": "CuS", "space_group": "R-3m", "share_of_atoms": 0.333, "formation_energy_eV_per_atom": -0.293, "structure_is_from": "our own calculations"}, {"formula": "S", "share_of_atoms": 0.333}], "energy_above_that_mixture_meV_per_atom": 47}, "structure": {"cell": {"a": 4.621, "b": 6.937, "c": 7.746, "beta": 96.67}, "sites": [["Cu", "2e", 0.4333, 0.25, 0.3497], ["Au", "2a", 0, 0, 0], ["Se", "2e", 0.6463, 0.25, 0.0762], ["S", "2e", 0.5919, 0.25, 0.6392], ["S", "4f", 0.1271, 0.5137, 0.3071]], "relaxed_in": "r²SCAN", "before_relaxation": {"source": "a calculated one from the Open Quantum Materials Database", "space_group": "P2_1/m", "cell": {"a": 4.586, "b": 6.99, "c": 7.829, "beta": 96.97}, "sites": [["Cu", "2e", 0.4359, 0.25, 0.3491], ["Au", "2a", 0, 0, 0], ["Se", "2e", 0.6368, 0.25, 0.0731], ["S", "2e", 0.597, 0.25, 0.6385], ["S", "4f", 0.1199, 0.5136, 0.3077]]}}, "notes_on_the_results": {"notes": ["With a gap as narrow as this crystal's, r²SCAN can put the wrong valley lowest, as it does in Ge.", "Through its 1 Se and 3 S, Cu shares edges with 2 Au, and corners with 2 Au. Through its 4 Se and 2 S, Au shares edges with 2 Cu and 4 Au, and corners with 2 Cu and 4 Au (Au–Se–Au 152°).", "The CuS in the mixture lies 8 meV per atom below a measured form, which is in space group P6_3/mmc (COD 9009723).", "No moments survive from a start with parallel spins.", "The band gap is indirect, from a point near k = (0.44, 0, 0.14) to Γ. The least direct gap lies at a point near k = (0.24, 0.21, 0.14). Here k is in the reciprocal axes of the conventional cell."]}, "run_times": {"relaxation_and_ground_state": ["The learned potential PET-MAD, first guess at the structure, which DFT may not use (12 atoms): 13 s on 4 vCPUs (AMD EPYC).", "r²SCAN single point, 4 runs (12 atoms): from 12 s (54 k-points) to 24 s (192 k-points) on 4 vCPUs (AMD EPYC), summing to 74 s.", "r²SCAN relaxation (12 atoms, 72 k-points, 6 steps): 13 s on 16 vCPUs (AMD EPYC).", "r²SCAN single point with band energies, 2 runs (12 atoms, 90 k-points): 9 s (bands at 54 k-points) and 12 s (bands at 181 k-points) on 16 vCPUs (AMD EPYC).", "r²SCAN single point with band energies, 3 runs (12 atoms, 90 k-points): from 15 s (bands at 5 k-points) to 21 s (bands at 27 k-points) on 4 vCPUs (AMD EPYC), summing to 55 s.", "r²SCAN+SOC single point with band energies (12 atoms, 54 k-points, bands at 16 k-points): 15 s on 16 vCPUs (AMD EPYC).", "Together these used 23 vCPU-minutes."]}}